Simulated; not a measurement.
{"formula": "Fe3Br8", "space_group": "C2/m", "property": "effective masses", "method": {"name": "r²SCAN+U+rVV10 without spin–orbit coupling or phonons, as the bare bands' conductivity masses, averaged over each edge's carriers at 300 K", "program": "The DFT code and BoltzTraP2 26.3.1"}, "notes": ["A carrier's mass is the harmonic mean over directions.", "The distance to the next band is the least at one k-point, among the states within 0.1 eV of the edge.", "The moments are held in their order, which a real crystal may have lost at 300 K. Another order, even of nearly the same energy, can halve or double a heavy mass.", "Values are capped at 50 mₑ. A heavier mass is only rough, and the interpolation's noise can make it far too light.", "These masses can depend strongly on the U, and with the same U two codes differed by a quarter in one of our tests. Real carriers in such a crystal may hop as small polarons, which are left out.", "The remaining notes are on the crystal's structure and ground state.", "In our tests on five chlorides and bromides, the gap in r²SCAN with a U was up to 1.5 eV too narrow.", "r²SCAN+U+rVV10 can choose the wrong magnetic order, or give one to a crystal that really has none."], "caution": "Some of these results are doubtful; see the notes after them.", "structure": {"cell": {"a": 13.246, "b": 7.871, "c": 6.277, "beta": 87.53}, "sites": [["Fe", "2a", 0, 0, 0], ["Fe", "4i", 0.1717, 0, 0.3767], ["Br", "4i", 0.1681, 0, 0.7558], ["Br", "4i", 0.3388, 0, 0.2649], ["Br", "8j", 0.0816, 0.2346, 0.2373]], "relaxed_in": "r²SCAN+U+rVV10 (U = 2.5 eV on Fe)", "starting_structure": "a calculated one from the Open Quantum Materials Database"}, "values": {"electron_mass_mₑ": 21, "electron_masses_by_direction_mₑ": {"at 16° from [101]": 14, "along b": 16, "at 23° from [10−1]": "over 50"}, "electron_density_of_states_mass_mₑ": 14, "effective_density_of_conduction_states_at_300_K_per_cm3": 1.4e+21, "distance_to_the_next_conduction_band_of_its_spin_eV": 0.0, "hole_mass_mₑ": 2.1, "hole_masses_by_direction_mₑ": {"along b": 1.0, "at 14° from [101]": 2.5, "at 25° from [10−1]": 30}, "hole_density_of_states_mass_mₑ": 2.7, "effective_density_of_valence_states_at_300_K_per_cm3": 1.1e+20, "distance_to_the_next_valence_band_of_its_spin_eV": 0.07}, "ground_state": {"method": "r²SCAN+U+rVV10", "program": "dft", "energy_above_hull_meV_per_atom": 45, "magnetic_order": "antiferromagnetic"}, "notes_on_the_results": {"notes": ["Electrons: 13.7 mₑ at 16° from [101], 15.6 along b and 110 at 23° from [10−1], with a harmonic mean of 20.5. Their density-of-states mass, with all bands and valleys, is 14.3 mₑ. At the edge's own wavevector, the next band of its spin lies 0.12 eV higher. Among the states within 0.1 eV of the edge, that vertical distance falls to zero.", "The magnetic cell is twice as large as the crystal's primitive cell. That folds the bands, so the next band can be the same one, brought from another wavevector."], "on_the_method": {"known_error": "We have no test on magnets or on bands as narrow as its electrons', whose masses depend strongly on the functional and the U, and whose real carriers often hop as small polarons."}}, "run_times": {"this_property": ["r²SCAN+U+rVV10 single point with band energies, 5 runs (22 atoms, 60 k-points, spin-polarised): from 31 s (bands at 32 k-points) to 4.2 min (bands at 320 k-points) on 16 vCPUs, summing to 10 min.", "BoltzTraP2, band interpolation and Boltzmann transport (22 atoms, 40 bands, 343 irreducible k-points): 12 s on 4 vCPUs (AMD EPYC).", "Together these used 2.8 vCPU-hours."]}}